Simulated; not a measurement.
{"material": "amorphous Al₀.₇Si₀.₃O₁N₀.₄₃ on GaN", "family": "amorphous insulators on GaN and silicon carbide", "design": {"channel": "GaN", "host": "Al", "guest": "Si", "share": 0.3, "nitrogen": 0.3}, "what": "one cell of amorphous Al₀.₇Si₀.₃O₁N₀.₄₃", "formula": "Al37N23O53Si16", "method": "Quenched from the melt with the learned potential PET-MAD, which also gave the vibrations, and relaxed with its cell in r²SCAN (our DFT code). The gap with vibrations is from one snapshot, so its difference from the gap at rest is noisy. A gap is at Γ. It passes over one filled level for every 20 anions, and up to as many empty ones that are spread over fewer than ten atoms. The optical permittivity is from r²SCAN in VASP.", "check_against_measurements": {"summary": "Barriers for holes were compared with 18 photoemission values from three groups, mostly of simple oxides on GaN. A change of insulator within one group's values was 0.63 eV off, against 1.03 eV for predicting no change, but among the metal oxides alone it was hardly better than predicting no change. Barriers for electrons failed the same check (1.6 eV off, no better than no change), and oxynitrides, the interface's own dipole and the other properties are unchecked.", "properties": {"barrier for holes": {"bar": "missed, with an error in a change of 0.63 eV, where 0.5 was allowed and predicting no change gives 1.03", "least_change_taken_as_resolved": "0.65 eV"}}, "failed": {"barrier for electrons": "an error in a change of 1.63 eV, against a bar of 0.50 and 1.60 for predicting no change"}}, "known_limit": "Against 12 measured cases on GaN and SiC, ten of this method's conduction edges were within about 0.8 eV, as often high as low. MgO's was about 3 eV too low, and that of an oxide of Al and Ti 1.5 eV too high. So a change in the barrier for electrons between insulators was no better than predicting none.", "caveats": ["By our own rule, a cell is partly crystallised if its cations' strongest Bragg peak is over half a perfect crystal's. Glassy ones have 0.15 to 0.4 of it, and some lie between.", "The hybrid's gaps of these glasses can miss those of real films by about 2 eV either way. Silica's is 9.9 eV against a measured 8.9 (Afanas'ev and Stesmans, 2000), and MgO's barriers on GaN are 2.3 eV for holes and 0.1 for electrons, against a measured 1.2 and 2.8 (Supardan and colleagues, 2019)."], "quench_ps": 13.8, "partly_crystallised": false, "gap_ev": {"r2scan": 3.648, "hse06": 4.562, "dielectric_dependent_pbe0": 6.17, "dielectric_dependent_pbe0_with_vibrations": 6.057}, "cations": {"Al": {"anions_around": 4.27, "median_bond_angstrom": 1.821}, "Si": {"anions_around": 4.0, "median_bond_angstrom": 1.685}}, "largest_force_left_ev_angstrom": 0.055, "structure_from_learned_potential": {"lattice_angstrom": [[11.673, 0.0, 0.0], [0.0, 11.673, 0.0], [0.0, 0.0, 11.673]], "sites_fractional": [["N", 0.2839, 0.1286, 0.0582], ["Al", 0.7449, 0.4196, 0.5963], ["Al", 0.5162, 0.3095, 0.4822], ["O", 0.1546, 0.5517, 0.064], ["O", 0.9384, 0.646, 0.9243], ["Al", 0.5144, 0.8829, 0.4805], ["Al", 0.8197, 0.5628, 0.0041], ["Al", 0.1591, 0.1214, 0.6972], ["N", 0.1517, 0.955, 0.2275], ["O", 0.2507, 0.8653, 0.4998], ["O", 0.8938, 0.8707, 0.895], ["Al", 0.6375, 0.7224, 0.832], ["O", 0.6498, 0.4514, 0.7132], ["O", 0.6401, 0.9107, 0.5779], ["O", 0.6705, 0.9758, 0.1587], ["N", 0.1186, 0.2743, 0.4566], ["N", 0.5872, 0.8663, 0.8164], ["Si", 0.1603, 0.8349, 0.1407], ["Al", 0.5956, 0.2532, 0.2271], ["N", 0.0143, 0.5927, 0.3758], ["Al", 0.1358, 0.6326, 0.6691], ["N", 0.5979, 0.5997, 0.3491], ["N", 0.5421, 0.7781, 0.1303], ["O", 0.6421, 0.5702, 0.1146], ["O", 0.3853, 0.5821, 0.17], ["Al", 0.4363, 0.1681, 0.0008], ["O", 0.3768, 0.5059, 0.7296], ["O", 0.0426, 0.0365, 0.435], ["O", 0.0951, 0.7181, 0.1953], ["Si", 0.123, 0.356, 0.5863], ["O", 0.0503, 0.0551, 0.9802], ["O", 0.741, 0.0333, 0.7375], ["O", 0.2707, 0.1369, 0.5977], ["Al", 0.9779, 0.5606, 0.5242], ["O", 0.1135, 0.2493, 0.9828], ["N", 0.2982, 0.8419, 0.0962], ["Si", 0.2492, 0.2008, 0.4673], ["N", 0.045, 0.8318, 0.3843], ["O", 0.3102, 0.3969, 0.0623], ["Al", 0.9244, 0.2326, 0.6936], ["Al", 0.3643, 0.6246, 0.8197], ["O", 0.9257, 0.5663, 0.1187], ["Si", 0.2978, 0.738, 0.4772], ["Al", 0.2236, 0.2812, 0.0973], ["O", 0.8821, 0.2362, 0.083], ["O", 0.8004, 0.5289, 0.3159], ["N", 0.6697, 0.2334, 0.8307], ["Al", 0.9675, 0.1892, 0.976], ["Al", 0.7327, 0.3724, 0.8182], ["Al", 0.3028, 0.9957, 0.1633], ["O", 0.5608, 0.4002, 0.256], ["Al", 0.7595, 0.6705, 0.6064], ["Si", 0.1781, 0.1208, 0.9573], ["Al", 0.5274, 0.5317, 0.6805], ["O", 0.2568, 0.6327, 0.5697], ["Al", 0.4277, 0.1085, 0.6115], ["O", 0.3704, 0.2506, 0.422], ["O", 0.011, 0.6991, 0.5992], ["Al", 0.9876, 0.9885, 0.2869], ["O", 0.8352, 0.3497, 0.6946], ["O", 0.6187, 0.8829, 0.3691], ["N", 0.7659, 0.752, 0.2039], ["N", 0.7296, 0.7022, 0.9667], ["Si", 0.8459, 0.7442, 0.8743], ["O", 0.8983, 0.1753, 0.8366], ["Al", 0.0407, 0.6494, 0.0493], ["O", 0.5559, 0.1978, 0.3626], ["Al", 0.4037, 0.7271, 0.0964], ["Al", 0.7949, 0.9027, 0.2003], ["N", 0.7767, 0.7165, 0.7495], ["Al", 0.5507, 0.9056, 0.2261], ["Al", 0.2462, 0.7828, 0.9315], ["O", 0.7478, 0.2909, 0.2578], ["O", 0.4954, 0.0195, 0.9688], ["Si", 0.7572, 0.1236, 0.8439], ["O", 0.8925, 0.1532, 0.5728], ["N", 0.4652, 0.4901, 0.521], ["O", 0.8301, 0.5414, 0.5601], ["O", 0.2605, 0.3581, 0.5914], ["N", 0.5553, 0.193, 0.0962], ["O", 0.5179, 0.6391, 0.7943], ["N", 0.9657, 0.3644, 0.2743], ["O", 0.2343, 0.692, 0.3608], ["N", 0.5039, 0.2424, 0.6197], ["O", 0.056, 0.0245, 0.6574], ["Si", 0.4677, 0.9429, 0.8518], ["Al", 0.6289, 0.0671, 0.0469], ["N", 0.3408, 0.6439, 0.9721], ["Si", 0.0951, 0.7044, 0.3369], ["Al", 0.4295, 0.1043, 0.3622], ["Si", 0.6245, 0.9604, 0.7123], ["O", 0.8347, 0.9597, 0.3364], ["O", 0.9683, 0.1587, 0.2767], ["O", 0.6149, 0.6351, 0.5823], ["Si", 0.0651, 0.2696, 0.3184], ["Si", 0.8791, 0.2626, 0.2175], ["O", 0.7982, 0.7484, 0.4682], ["O", 0.0771, 0.2576, 0.6848], ["O", 0.7544, 0.0608, 0.9654], ["O", 0.7906, 0.4428, 0.93], ["O", 0.2173, 0.6855, 0.7892], ["O", 0.2549, 0.0839, 0.3887], ["O", 0.2127, 0.0943, 0.8297], ["O", 0.8811, 0.9269, 0.5504], ["Si", 0.5238, 0.6159, 0.4707], ["Al", 0.9532, 0.8003, 0.5017], ["Al", 0.7496, 0.9072, 0.4545], ["O", 0.4518, 0.0192, 0.492], ["N", 0.495, 0.0383, 0.7362], ["Si", 0.6675, 0.7102, 0.1035], ["N", 0.0989, 0.8062, 0.0055], ["Al", 0.5264, 0.2168, 0.7707], ["O", 0.9282, 0.9423, 0.141], ["Al", 0.3269, 0.4895, 0.5885], ["Al", 0.6888, 0.4322, 0.3371], ["Al", 0.9851, 0.9166, 0.0003], ["Al", 0.172, 0.9485, 0.3982], ["N", 0.0749, 0.4864, 0.6183], ["N", 0.4426, 0.7409, 0.4779], ["O", 0.1731, 0.2664, 0.2338], ["O", 0.4217, 0.237, 0.8725], ["O", 0.6702, 0.3744, 0.4754], ["Al", 0.9403, 0.5151, 0.2623], ["N", 0.43, 0.9987, 0.2489], ["Si", 0.2915, 0.5342, 0.0633], ["O", 0.3503, 0.8701, 0.8605], ["Al", 0.7399, 0.6691, 0.3309], ["Al", 0.53, 0.5426, 0.2142], ["Si", 0.9672, 0.0399, 0.5532]]}, "structure_after_r2scan": {"lattice_angstrom": [[11.68, -0.008, -0.067], [-0.008, 11.613, -0.096], [-0.067, -0.096, 11.691]], "sites_fractional": [["N", 0.2832, 0.128, 0.0598], ["Al", 0.7463, 0.4202, 0.5975], ["Al", 0.5158, 0.3101, 0.4852], ["O", 0.1557, 0.5495, 0.061], ["O", 0.9393, 0.6437, 0.9237], ["Al", 0.5146, 0.8845, 0.4774], ["Al", 0.8227, 0.5621, 0.003], ["Al", 0.1609, 0.1231, 0.6986], ["N", 0.1529, 0.9544, 0.2283], ["O", 0.2512, 0.868, 0.5006], ["O", 0.8929, 0.8692, 0.896], ["Al", 0.6387, 0.7215, 0.8311], ["O", 0.651, 0.4521, 0.7131], ["O", 0.6406, 0.909, 0.5768], ["O", 0.6717, 0.9786, 0.1592], ["N", 0.1169, 0.2745, 0.4574], ["N", 0.5874, 0.8651, 0.814], ["Si", 0.1609, 0.8338, 0.1406], ["Al", 0.5944, 0.2511, 0.2285], ["N", 0.0138, 0.5942, 0.3752], ["Al", 0.1363, 0.6355, 0.6678], ["N", 0.5977, 0.5996, 0.3497], ["N", 0.5428, 0.7812, 0.126], ["O", 0.6381, 0.5702, 0.1136], ["O", 0.3858, 0.5834, 0.1695], ["Al", 0.4351, 0.1671, 0.0005], ["O", 0.3758, 0.5058, 0.7267], ["O", 0.0439, 0.0381, 0.4363], ["O", 0.0962, 0.717, 0.1943], ["Si", 0.1221, 0.3568, 0.5874], ["O", 0.0488, 0.0542, 0.9814], ["O", 0.7409, 0.0323, 0.7368], ["O", 0.271, 0.1379, 0.5993], ["Al", 0.978, 0.5613, 0.5227], ["O", 0.1118, 0.2497, 0.9848], ["N", 0.2976, 0.8416, 0.0946], ["Si", 0.2493, 0.2046, 0.4707], ["N", 0.0449, 0.8333, 0.3825], ["O", 0.3113, 0.3951, 0.0641], ["Al", 0.9257, 0.2332, 0.6958], ["Al", 0.3648, 0.624, 0.8196], ["O", 0.9273, 0.5656, 0.1183], ["Si", 0.2981, 0.7398, 0.4774], ["Al", 0.2231, 0.2814, 0.0999], ["O", 0.8803, 0.2334, 0.0848], ["O", 0.7989, 0.5277, 0.3134], ["N", 0.67, 0.2344, 0.8304], ["Al", 0.9661, 0.1896, 0.9774], ["Al", 0.7343, 0.3727, 0.8171], ["Al", 0.3025, 0.9957, 0.1643], ["O", 0.5605, 0.3995, 0.2552], ["Al", 0.7597, 0.671, 0.6049], ["Si", 0.1761, 0.1198, 0.9593], ["Al", 0.5271, 0.5308, 0.6798], ["O", 0.2571, 0.6352, 0.569], ["Al", 0.4279, 0.1093, 0.6121], ["O", 0.3699, 0.2531, 0.424], ["O", 0.0122, 0.7019, 0.5974], ["Al", 0.9881, 0.9862, 0.2888], ["O", 0.8368, 0.351, 0.6955], ["O", 0.6188, 0.885, 0.3677], ["N", 0.7649, 0.7516, 0.2035], ["N", 0.7306, 0.6991, 0.966], ["Si", 0.8465, 0.7415, 0.8739], ["O", 0.898, 0.1759, 0.8374], ["Al", 0.0419, 0.6476, 0.0489], ["O", 0.5535, 0.1995, 0.3636], ["Al", 0.4044, 0.7274, 0.095], ["Al", 0.7947, 0.9031, 0.2007], ["N", 0.7767, 0.7145, 0.7494], ["Al", 0.5518, 0.9086, 0.2244], ["Al", 0.2459, 0.782, 0.9318], ["O", 0.7472, 0.2873, 0.2611], ["O", 0.4955, 0.0186, 0.9671], ["Si", 0.7566, 0.124, 0.844], ["O", 0.894, 0.1552, 0.5724], ["N", 0.4644, 0.4902, 0.5198], ["O", 0.8308, 0.5412, 0.5588], ["O", 0.26, 0.3571, 0.5898], ["N", 0.5544, 0.1926, 0.096], ["O", 0.518, 0.6376, 0.7957], ["N", 0.9644, 0.3636, 0.2755], ["O", 0.2345, 0.6925, 0.3602], ["N", 0.5037, 0.2439, 0.6222], ["O", 0.0568, 0.0258, 0.6582], ["Si", 0.4679, 0.9412, 0.8493], ["Al", 0.6293, 0.0675, 0.046], ["N", 0.3408, 0.6411, 0.9714], ["Si", 0.0954, 0.7048, 0.3359], ["Al", 0.427, 0.1058, 0.3638], ["Si", 0.6241, 0.959, 0.7116], ["O", 0.8352, 0.9598, 0.3377], ["O", 0.9686, 0.1568, 0.2765], ["O", 0.6145, 0.6354, 0.5829], ["Si", 0.0645, 0.2693, 0.3186], ["Si", 0.8776, 0.2598, 0.2194], ["O", 0.7975, 0.7481, 0.4672], ["O", 0.0785, 0.2598, 0.6867], ["O", 0.7534, 0.0602, 0.9638], ["O", 0.7959, 0.4392, 0.9307], ["O", 0.2169, 0.6851, 0.7899], ["O", 0.2551, 0.0863, 0.3903], ["O", 0.2108, 0.094, 0.8319], ["O", 0.8823, 0.9277, 0.5497], ["Si", 0.5234, 0.6161, 0.4706], ["Al", 0.9536, 0.8005, 0.4989], ["Al", 0.7499, 0.9081, 0.4544], ["O", 0.4527, 0.0209, 0.4916], ["N", 0.4947, 0.037, 0.7354], ["Si", 0.6665, 0.7094, 0.1016], ["N", 0.0982, 0.8044, 0.0058], ["Al", 0.5259, 0.2185, 0.7724], ["O", 0.9282, 0.9403, 0.1425], ["Al", 0.3257, 0.4901, 0.5857], ["Al", 0.6874, 0.4319, 0.3386], ["Al", 0.9845, 0.9153, 0.0022], ["Al", 0.1731, 0.9504, 0.3982], ["N", 0.0761, 0.4889, 0.6176], ["N", 0.4426, 0.7418, 0.4773], ["O", 0.1727, 0.2684, 0.2355], ["O", 0.4213, 0.236, 0.8735], ["O", 0.6694, 0.3754, 0.4764], ["Al", 0.9386, 0.5149, 0.2613], ["N", 0.4294, 0.9984, 0.2507], ["Si", 0.2925, 0.5331, 0.062], ["O", 0.3511, 0.8665, 0.8591], ["Al", 0.7388, 0.6689, 0.329], ["Al", 0.5296, 0.5415, 0.2137], ["Si", 0.9687, 0.0413, 0.553]]}, "run_times": ["r²SCAN and HSE06 on the channel's crystal in our DFT code (4 atoms): 11 s on 16 vCPUs (Intel Xeon).", "melt, quench and vibrations of the glass with PET-MAD, 6 runs (129 atoms): 1,195 to 3,846 s each on 4 vCPUs (AMD EPYC, Intel Xeon).", "r²SCAN relaxation of the glass in our DFT code, 6 runs (129 atoms): 140 to 285 s each on 16 vCPUs (AMD EPYC, Intel Xeon).", "levels of the glass in our DFT code, once with HSE06 and twice with dielectric-dependent PBE0, 6 runs (129 atoms): 256 to 453 s each on 16 vCPUs (AMD EPYC, Intel Xeon).", "melt and quench of the insulator on the channel with PET-MAD, 10 runs (305 atoms): 853 to 3,348 s each on 16 vCPUs (AMD EPYC, Intel Xeon).", "r²SCAN relaxation of the stack in our DFT code, 10 runs (395 atoms): 332 to 582 s each on 16 vCPUs (AMD EPYC, Intel Xeon)."]}